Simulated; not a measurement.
{"formula": "Fe2Co3Ni2", "space_group": "C2/m", "property": "plasma frequency and Fermi velocity", "method": {"name": "r²SCAN", "program": "The DFT code and BoltzTraP2 26.3.1", "known_error": "In our tests on 28 metals, its plasma frequencies missed the measured ones by 13% in the median and were mostly too high, most of all in the magnets Fe and FeSn, at 1.7 and 2.6 times the measured."}, "notes": ["BoltzTraP2 interpolated the bands from 5440 irreducible k-points. The sums over the Fermi surface are at 300 K, without spin–orbit coupling. The plasma frequency is Drude's, unscreened. All electrons are taken to have one mean free path λ, which isn't calculated. Correlations that make electrons heavier are left out.", "These are the figures of the magnetic order that is given, and can change much with that order.", "The remaining notes are on the crystal's structure and ground state.", "r²SCAN puts the magnetic metals Cr, Fe and Co too low in energy beside many of their compounds, so one that has been made can seem unstable, most of all where that element is among its competing phases.", "r²SCAN can give a metal moments that are too large, or that the real one lacks, and can choose the wrong order."], "values": {"plasma_frequency_eV": 6.09, "rms_fermi_velocity_1e5_m_per_s": 4.79, "resistivity_times_mean_free_path_1e-16_ohm_m2": 9.33, "lowest_plasma_frequency_eV": 5.92, "highest_plasma_frequency_eV": 6.31, "resistivity_times_mean_free_path_along_best_axis_1e-16_ohm_m2": 7.79, "resistivity_times_mean_free_path_along_worst_axis_1e-16_ohm_m2": 10.8, "spin_polarisation_of_current_percent": 75}, "structure": {"cell": {"a": 7.796, "b": 3.611, "c": 5.559, "beta": 99.39}, "sites": [["Fe", "4i", 0.2922, 0, 0.8507], ["Co", "2a", 0, 0, 0], ["Co", "4i", 0.1355, 0, 0.4263], ["Ni", "4i", 0.4228, 0, 0.2945]], "relaxed_in": "r²SCAN", "starting_structure": "a calculated one from the Alexandria database"}, "ground_state": {"method": "r²SCAN", "program": "dft", "energy_above_hull_meV_per_atom": 101, "magnetic_order": "ferromagnetic"}, "notes_on_the_results": {"notes": ["The plasma frequency is 6.31 eV along b, 6.04 at 6° from [101] and 5.92 at 13° from [10−1], with a root mean square of 6.09.", "The resistivity times λ is 7.79 × 10⁻¹⁶ Ω m² along b, 9.96 at 18° from [10−1] and 10.8 along [101], with a harmonic mean of 9.33.", "The mean plasma frequency is 5.70 eV for the majority spin and 2.15 eV for the minority spin, which add in squares. In these sums the two spins have 0.13 and 0.55 states per eV and atom, with root-mean-square velocities of 10.3 and 1.88 × 10⁵ m/s. With one relaxation time, the current's spin polarisation is 75%, in favour of the majority spin."]}, "run_times": {"this_property": ["r²SCAN single point with band energies, 21 runs (7 atoms, 1,280 k-points, spin-polarised): from 16 s (bands at 494 k-points) to 54 s (bands at 320 k-points) on 16 vCPUs, summing to 8.4 min.", "BoltzTraP2, band interpolation and Boltzmann transport, 3 runs (7 atoms, 14 bands): from 22 s (770 irreducible k-points) to 39 s (2,017 irreducible k-points) on 4 vCPUs (AMD EPYC), summing to 87 s.", "BoltzTraP2, band interpolation and Boltzmann transport (7 atoms, 14 bands, 5,440 irreducible k-points): 1.9 min on 32 vCPUs (AMD EPYC).", "Together these used 3.4 vCPU-hours."]}}